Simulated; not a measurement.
{"formula": "BaAg2AsS4", "space_group": "I222", "property": "orbital make-up of the electronic states", "method": {"name": "r²SCAN+rVV10, with Löwdin's projections of the states", "program": "our DFT code", "known_error": "In our tests on 61 crystals, our DFT code and VASP agreed within 0.05 eV on a centre and 1 point on a share nine times in ten, but another choice of orbitals often changes a share by 10 to 60% of itself, and typically moves a centre by 0.1 eV, or by 0.3 for an early metal's d and 0.7 for a metal's p."}, "notes": ["Our DFT code projects the states on free atoms' orbitals, made orthogonal by Löwdin's method, and our own script averages over energy, so counts and shares are approximate.", "A shell's centre is the mean energy of the middle 80% of its filled states, over all its element's atoms, and its marks are the means around their 10% and 90% points. Its count includes its share of the bonds, so a formally empty shell has one too.", "Energies are from the valence-band top, and states are counted down to −12 eV, or −17 for Ba 5p, As 4s, As 4p and S 3p. A shell may have gaps between its marks, so its centre is a mean and needn't be a level. Weight in a distant band can pull a mark far out, and the centre too.", "The shares of the highest filled and the lowest empty state are means over any states that are degenerate with them. Those within 0.3 eV can differ, since a flatter band nearby can outweigh that state.", "The rest of the states lies in shells that aren't named, such as most elements' outer s, or in no orbital, as between the atoms. Most metals' empty p shells aren't projected on, so their neighbours' counts and shares take in part of that weight.", "The empty d shell of Ba is projected on for the shares, and not for the counts.", "The d shell of Ba is wide enough to take in part of the neighbours' states, so its weight in the filled states can be too high.", "These states are calculated without spin–orbit coupling, which would split Ba 5p.", "The remaining notes are on the crystal's structure and ground state.", "r²SCAN+rVV10 can choose the wrong magnetic order, or give one to a crystal that really has none."], "caution": "The crystal's structure or ground state is in some doubt; see the notes after the results.", "structure": {"cell": {"a": 6.737, "b": 7.07, "c": 8.031}, "sites": [["Ag", "4i", 0, 0, 0.3075], ["Ba", "2b", 0.5, 0, 0], ["As", "2d", 0, 0.5, 0], ["S", "8k", 0.1959, 0.3065, 0.1666]], "relaxed_in": "r²SCAN+rVV10", "starting_structure": "a calculated one from the Alexandria database"}, "values": {"filled_shells": {"Ag 4d": {"electrons_per_atom": 9.8, "centre_eV": -4.28, "lower_mark_eV": -5.5, "upper_mark_eV": -2.7}, "Ba 5p": {"electrons_per_atom": 6.0, "centre_eV": -13.39, "lower_mark_eV": -14.2, "upper_mark_eV": -12.8}, "As 4s": {"electrons_per_atom": 1.7, "centre_eV": -12.0, "lower_mark_eV": -15.8, "upper_mark_eV": -2.3}, "As 4p": {"electrons_per_atom": 2.6, "centre_eV": null, "lower_mark_eV": null, "upper_mark_eV": -3.6}, "S 3p": {"electrons_per_atom": 4.8, "centre_eV": -3.69, "lower_mark_eV": -6.4, "upper_mark_eV": -1.5}}, "shares_within_0.3_eV_of_the_valence_band_top_percent": {"S 3p": 65, "As 4s": 19, "Ag 4d": 6, "Ba 5d": 4, "the rest": 7}, "shares_within_0.3_eV_of_the_conduction_band_bottom_percent": {"S 3p": 63, "As 4s": 19, "Ba 5d": 5, "Ag 4d": 4, "As 4p": 1, "the rest": 8}, "shares_of_the_highest_filled_state_percent": {"S 3p": 68, "Ag 4d": 28, "the rest": 3}, "shares_of_the_lowest_empty_state_percent": {"S 3p": 59, "As 4s": 20, "Ba 5d": 8, "Ag 4d": 4, "As 4p": 1, "the rest": 8}}, "ground_state": {"method": "r²SCAN+rVV10", "program": "our DFT code", "energy_above_hull_meV_per_atom": 95, "magnetic_order": "antiferromagnetic"}, "notes_on_the_results": {"notes": ["Part of As 4p lies far down, among the s bands, which pull its lower mark down to −13.9 eV, and can pull its centre too, which comes out at −6.84 eV, so neither is given as a value.", "The highest energy at which Ba 5p holds most of the states is −12.71 eV, and the next band begins 2.10 eV above that.", "The remaining notes are on the crystal's structure and ground state.", "Each spin is spread over several atoms or lies between them. The spin density's absolute value adds up to 0.96 μB per formula unit, and the moments within atomic spheres, without their signs, to 0.57. The state that counts as parallel spins has a net moment of 0.93 μB per formula unit.", "In r²SCAN+rVV10, a gap as narrow as this crystal's is often half the real one, or less."]}, "run_times": {"this_property": ["Our DFT code, r²SCAN+rVV10 single point with density of states, 2 runs (16 atoms, 75 k-points, 600-point k-mesh for the density of states, spin-polarised): 3.6 to 4.0 min each on 16 vCPUs (Intel Xeon).", "Of these, the runs added for the analysis of the shells (methods run: r²SCAN+rVV10) used 57 vCPU-minutes.", "A calculation may also rest on runs that weren't added for it."]}}